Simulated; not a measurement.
{"formula": "Mg3(BO3)2", "space_group": "Pnnm", "property": "point defect", "of": {"defect": "B vacancy"}, "method": {"name": "r²SCAN supercell at one k-point, searched from several starting structures in PBEsol, corrected for its size, and set against HSE06's band edges", "program": "VASP 6.6.1, with our DFT code for the band edges and the permittivity, and pydefect 0.10.1 for the correction"}, "notes": ["Charges from +3 to −3 were calculated, in a supercell of 88 atoms whose images lie 10.0 Å apart. There, at one mean-value k-point, away from Γ, VASP relaxed 44 defect structures with PBEsol, and then, with r²SCAN, the best at each charge that the defect held. A relaxation stops, often at its first step in the second functional, once it is predicted to gain under 4 meV more in the first or 8 meV in the second, and that gain is counted. One that runs out of steps may have up to 50 meV left. The size correction (after Kumagai and Oba) uses a static permittivity of 7.0 to 7.4 by axis.", "At a charge of −1 or above, the vacancy's holes can bond the anions around it in many ways. So further starting structures brought those anions together, or moved one towards the empty site. The most promising new structures, if any, were also relaxed in r²SCAN, and count where it finds them clearly lower. A still lower one isn't ruled out.", "The remaining notes are on the crystal's structure and ground state.", "The gap in r²SCAN is typically 20 to 30% too narrow, by our tests."], "caution": "Some of these results are doubtful; see the notes after them.", "structure": {"cell": {"a": 4.499, "b": 5.39, "c": 8.411}, "sites": [["Mg", "2a", 0, 0, 0], ["Mg", "4f", 0, 0.5, 0.1867], ["B", "4g", 0.4539, 0.2555, 0], ["O", "4g", 0.2508, 0.6793, 0], ["O", "8h", 0.2019, 0.7044, 0.3609]], "relaxed_in": "r²SCAN", "starting_structure": "a measured one from the Crystallography Open Database"}, "values": {"host_band_gap_eV": 7.27, "stable_charges": [2, 1, -1, -2, -3], "further_charges_may_be_stable": true, "transition_levels": [{"charges": "+2/+1", "above_valence_band_eV": 0.3, "below_conduction_band_eV": 6.96}, {"charges": "+1/-1", "above_valence_band_eV": 2.51, "below_conduction_band_eV": 4.76}, {"charges": "-1/-2", "above_valence_band_eV": 3.49, "below_conduction_band_eV": 3.78}, {"charges": "-2/-3", "above_valence_band_eV": 4.77, "below_conduction_band_eV": 2.5}], "formation_energy_with_fermi_level_at_valence_band_top_eV": {"+2": 1.54, "+1": 1.84, "0": 4.42, "-1": 6.86, "-2": 10.35, "-3": 15.12}, "formation_energy_with_fermi_level_in_mid_gap_eV": 3.08, "growth_for_these_energies": {"favours_the_defect": "most", "chemical_potentials_from_elements_at_0_K_eV": {"B": -5.29}, "in_equilibrium_with": ["O₂ gas at 1000 K and 1 bar", "solid MgO from the Materials Project"]}, "opposite_growth": {"chemical_potentials_from_elements_at_0_K_eV": {"B": -0.12}, "in_equilibrium_with": ["solid MgO from the Materials Project", "solid B₆O from the Materials Project"], "adds_to_formation_energy_eV": 5.17}, "unpaired_electrons": {"+2": 1, "+1": 0, "-1": 2, "-2": 1, "-3": 0}, "capture_of_a_carrier": {"charge_before": -1, "captures": "electron", "zero_phonon_line_eV": 3.78, "relaxation_energy_eV": 0.94, "mean_phonon_energy_meV": 69, "huang_rhys_factor": 13.6, "classical_barrier_to_nonradiative_capture_eV": 2.15, "emission_peak_if_radiative_eV": 2.84, "emission_width_at_300_K_eV": 0.64}}, "ground_state": {"method": "r²SCAN", "program": "our DFT code", "energy_above_hull_meV_per_atom": 0, "magnetic_order": "none"}, "notes_on_the_results": {"notes": ["Aligned by the mean electrostatic potential, HSE06's valence-band top lies 0.90 eV below r²SCAN's, and its conduction-band bottom 0.19 eV above r²SCAN's, whose gap is 6.18 eV with the supercell's settings. Unless it is said below, a deep level stays put while those edges move, so its depth changes by that edge's shift.", "The level (+1/−1) takes more than one electron at once, but there the charge 0 lies 0.07 eV higher, so near that a negative U isn't shown.", "At a charge of −3, its 3 nearest O (at first 1.39 Å away) move by 0.2 to 0.4 Å outwards. At a charge of −2, with one unpaired electron and 91% of the atoms' spin on two O, its 3 nearest O (at first 1.39 Å away) move about 0.3 Å outwards. At a charge of −1, with two unpaired electrons and 80% of the atoms' spin on two O, its 3 nearest O (at first 1.39 Å away) move by 0.1 to 0.3 Å outwards. At a charge of +1, one O atom nearby moves 1.3 Å, into the empty site, and then has 2 O at 1.47 Å. At a charge of +2, with one unpaired electron and 86% of the atoms' spin on three O, one O atom nearby moves 1.4 Å, into the empty site, and then has 2 O at 1.38 Å.", "At a charge of −1 the defect can capture an electron from the conduction-band bottom, which frees 3.78 eV. The atoms then move, by 1.6 amu^½ Å in mass-weighted distance, and give 0.94 eV to phonons, so the emission peaks at 2.84 eV. Of that relaxation, 0.40 eV is the correction for the cell's size, mostly for the ions' polarisation beyond it. The motion and its forces are only those within the cell. By the forces that set off that motion, the phonons' mean energy is 69 meV, and so the Huang–Rhys factor is 14. That makes the band 0.60 eV wide at half its height in the cold, and 0.64 eV at 300 K. The two states' parabolas cross 2.1 eV up, which is the classical barrier to capture without light. Any error in HSE06's gap passes into these energies. Stiff modes rule the phonons' mean energy, so the Huang–Rhys factor is a lower bound. The electron is taken from its band's edge, though by this method it first traps itself in this crystal, by perhaps 1.39 eV, which would lower the zero-phonon line by as much. In our tests in GaN, this method's emission peaks were 0.15 to 0.9 eV too low.", "With the Fermi level at the valence-band top, the formation energy is 3.92 eV at a charge of +3. By these runs that charge is never stable, and in a larger cell the defect may not keep it.", "O₂ is taken as no richer than at 1000 K and 1 bar, and all else is at 0 K. With the Fermi level less than 2.23 eV below the conduction-band bottom its energy is below zero, so it would form until it had pushed the Fermi level back.", "The size correction reaches 3.1 eV, so the energy at a charge of −3 is less sure. The level (+2/+1) lies inside r²SCAN's own valence band, and would leave the gap if it moved with that edge to HSE06's. By this method, the last hole at a charge of +2 is bound hardly more deeply, if at all, than one that traps itself in the perfect crystal, which gains 0.85 eV with its self-interaction avoided. So it may belong or pass to the host, and that charge may not be stable. Each charge's spin was chosen at a k-point that splits degenerate levels, and in PBEsol unless another came close there, so a higher one may be the true one. Only the nearest neighbours are listed, so longer bonds may be left out. HSE06 often makes so wide a gap too narrow, by a few tenths of an eV or, in the widest, by over 2 eV, so levels may lie further from one edge or both than is given, and one just inside the true gap may be missed. The edges' error also passes into the formation energies of charged states, and of those with a shallow or localised carrier."], "on_the_method": {"known_error": "This sort of defect wasn't checked systematically, but donors' levels deeper than 0.1 eV were 0.4 eV from measured ones on average, and anion vacancies' 0.6 eV; formation energies were 0.5 eV off for Schottky and Frenkel pairs, nearly all in halides, and a like calculation of neutral oxygen vacancies was 0.8 eV off."}}, "run_times": {"this_property": ["Our DFT code, r²SCAN single point (22 atoms, 48 k-points): 7 s on 4 vCPUs (AMD EPYC).", "Our DFT code, HSE06 single point with band energies (22 atoms, 32 k-points, bands at 1 k-point): 38 s on 16 vCPUs (AMD EPYC).", "Our DFT code, r²SCAN single point with band energies (22 atoms, 108 k-points, bands at 4 k-points): 11 s on 4 vCPUs (AMD EPYC).", "Our DFT code, r²SCAN DFPT Γ-point phonons, permittivity and Born charges with their ground state (22 atoms, 48 k-points, further k-points of its own for the field's response): 25 s on 16 vCPUs (AMD EPYC).", "pydefect, finite-size charge corrections, 47 runs: 2 to 3 s each on 4 vCPUs (AMD EPYC), summing to 96 s.", "Its runs, timed or not, include those on the perfect crystal, and any on an element, but not those behind its hull of competing phases."]}}